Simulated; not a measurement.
{"formula": "Cs2MnICl6", "space_group": "I4/mmm", "property": "effective masses", "method": {"name": "r²SCAN+U+rVV10 without spin–orbit coupling or phonons, as the bare bands' conductivity masses, averaged over each edge's carriers at 300 K", "program": "The DFT code and BoltzTraP2 26.3.1", "known_error": "We have no test on magnets, whose masses depend strongly on the functional and the U."}, "notes": ["A carrier's mass is the harmonic mean over directions.", "The distance to the next band is the least at one k-point, among the states within 0.1 eV of the edge.", "Spin–orbit coupling on its heavy atoms can change the masses markedly.", "Spin–orbit coupling splits a degenerate valence top, and can make the holes' density-of-states mass lighter.", "The moments are held in their order, which a real crystal may have lost at 300 K. Another order, even of nearly the same energy, can halve or double a heavy mass.", "Values are capped at 50 mₑ. A heavier mass is only rough, and the interpolation's noise can make it far too light.", "These masses can depend strongly on the U, and with the same U two codes differed by a quarter in one of our tests. Real carriers in such a crystal may hop as small polarons, which are left out.", "The remaining notes are on the crystal's structure and ground state.", "In our tests on five chlorides and bromides, the gap in r²SCAN with a U was up to 1.5 eV too narrow.", "With spin–orbit coupling a gap in r²SCAN+U+rVV10 is usually too narrow, so it needn't be nearer the real one than the gap without.", "r²SCAN+U+rVV10 can choose the wrong magnetic order, or give one to a crystal that really has none."], "caution": "Some of these results are doubtful; see the notes after them.", "values": {"electron_mass_mₑ": 0.39, "electron_masses_by_direction_mₑ": {"in the ab plane": 0.26, "along c": "over 50"}, "electron_density_of_states_mass_mₑ": 1.5, "effective_density_of_conduction_states_at_300_K_per_cm3": 4.4e+19, "distance_to_the_next_conduction_band_of_its_spin_eV": 0.9, "hole_mass_mₑ": 1.2, "hole_masses_by_direction_mₑ": {"in the ab plane": 0.8, "along c": 32}, "hole_density_of_states_mass_mₑ": 4.9, "effective_density_of_valence_states_at_300_K_per_cm3": 2.7e+20, "distance_to_the_next_valence_band_of_its_spin_eV": 0.0}, "structure": {"cell": {"a": 7.959, "c": 10.431}, "sites": [["Cs", "4d", 0, 0.5, 0.25], ["Mn", "2a", 0, 0, 0], ["I", "2b", 0, 0, 0.5], ["Cl", "4e", 0, 0, 0.2573], ["Cl", "8h", 0.2038, 0.2038, 0]], "relaxed_in": "r²SCAN+U+rVV10 (U = 1.7 eV on Mn)", "starting_structure": "a calculated one from the Alexandria database"}, "ground_state": {"method": "r²SCAN+U+rVV10", "program": "dft", "energy_above_hull_meV_per_atom": 82, "magnetic_order": "antiferromagnetic"}, "notes_on_the_results": {"notes": ["Electrons: 0.26 mₑ in the ab plane and 1400 along c, with a harmonic mean of 0.39. Their density-of-states mass, with all bands and valleys, is 1.45 mₑ. At the edge's own wavevector, the next band of its spin lies 1.48 eV higher. Among the states within 0.1 eV of the edge, that vertical distance falls to about 0.90 eV.", "Two bands of one spin meet at the valence top, to within 5 meV.", "The gap of these bands, 0.75 eV, is well under HSE06's, 1.51, but HSE06 can overstate the gaps of such compounds, so either may be the nearer.", "The magnetic cell is twice as large as the crystal's primitive cell. That folds the bands, so the next band can be the same one, brought from another wavevector."]}, "run_times": {"this_property": ["r²SCAN+U+rVV10 single point with band energies, 7 runs (20 atoms, 64 k-points, spin-polarised): from 17 s (bands at 2 k-points) to 7.0 min (bands at 320 k-points) on 16 vCPUs (Intel Xeon), summing to 17 min.", "BoltzTraP2, band interpolation and Boltzmann transport (20 atoms, 10 bands, 572 irreducible k-points): 7 s on 4 vCPUs (Intel Xeon).", "Together these used 4.4 vCPU-hours."]}}